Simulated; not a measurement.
{"formula": "Y3SnCN", "space_group": "P-3m1", "property": "electric field gradients and quadrupole couplings", "method": {"name": "r²SCAN", "program": "dft", "known_error": "In our tests on 74 crystals, none a known magnet or with a U, 83 quadrupole couplings lay typically 10% from the measured ones, but small ones can be far off, and in four salts with nearly degenerate d orbitals Fe's Mössbauer splittings were mostly 1.6 to 3 times too large."}, "notes": ["The gradients are for atoms at rest. Vzz is the tensor's principal value of largest size. A coupling is the size of eQVzz/h, for the isotope's tabulated quadrupole moment Q (Stone, IAEA, INDC(NDS)-0833, 2021). A site's number counts its element's sites in the structure's order.", "Spin–orbit coupling is left out, which can move the gradients at and beside Sn. In our tests it moved some heavy elements' by next to nothing, and Bi's in Bi₂Se₃ by over half.", "The gradients are those of the magnetic state, whose order, uneven filling of the orbitals or slight distortion can give a site a gradient or an asymmetry that the structure's symmetry forbids. Where it makes a site's atoms differ, the largest is given. An NQR line leaves out the hyperfine field of that order, which would split it."], "caution": "Some of these results are doubtful; see the notes after them.", "values": {"sites": {"Y1": {"Vzz_1e21_V_per_m2": 0.58, "asymmetry": 0.0}, "Y2": {"Vzz_1e21_V_per_m2": -3.88, "asymmetry": 0.0}, "Y3": {"Vzz_1e21_V_per_m2": 1.52, "asymmetry": 0.0}, "Y4": {"Vzz_1e21_V_per_m2": 4.18, "asymmetry": 0.0}, "Sn": {"Vzz_1e21_V_per_m2": -40.4, "asymmetry": 0.0}, "C": {"Vzz_1e21_V_per_m2": -0.08, "asymmetry": 0.0}, "N": {"Vzz_1e21_V_per_m2": 0.15, "asymmetry": 0.0, "Vzz_axis": "along c", "isotope": "14N", "quadrupole_coupling_size_MHz": 0.075, "highest_NQR_line_MHz": 0.056}}}, "structure": {"cell": {"a": 3.557, "c": 21.522}, "sites": [["Y", "1a", 0, 0, 0], ["Y", "1b", 0, 0, 0.5], ["Y", "2d", "1/3", "2/3", 0.1253], ["Y", "2d", "1/3", "2/3", 0.3691], ["Sn", "2c", 0, 0, 0.2435], ["C", "2d", "1/3", "2/3", 0.5733], ["N", "2d", "1/3", "2/3", 0.933]], "relaxed_in": "r²SCAN", "starting_structure": "a calculated one from the Open Quantum Materials Database"}, "ground_state": {"method": "r²SCAN", "program": "dft", "energy_above_hull_meV_per_atom": 118, "magnetic_order": "ferromagnetic", "kind_of_order_is_decided_in_this_method": false}, "notes_on_the_results": {"notes": ["At N, a coarser mesh of k-points changes the gradient by 7%.", "By Löwdin's projections, N's p orbital along the axis of Vzz holds 1.42 electrons, and the two across it 1.42 each on average. These counts move charge from anions to cations, so they compare only between sites with like neighbours, and to about 0.03 electron. In our tests an imbalance of under 0.2 electron followed the gradient poorly.", "At Y1, Y2, Y3, Y4, Sn and C, a coarser mesh of k-points may change the gradient by up to a quarter, or by 0.04 × 10²¹ V/m² where it is small.", "The remaining notes are on the crystal's structure and ground state.", "The magnetic order is undecided, since the lowest states are too close to rank with confidence. DFT often gives a metal weak moments that the real one lacks, so this one's may not be real."]}, "run_times": {"this_property": ["r²SCAN single point with electric field gradients, 2 runs (12 atoms, spin-polarised): 18 s (441 k-points) and 49 s (900 k-points) on 16 vCPUs (Intel Xeon).", "r²SCAN single point (12 atoms, 450 k-points, spin-polarised): 26 s on 16 vCPUs (Intel Xeon).", "Together these used 25 vCPU-minutes."]}}